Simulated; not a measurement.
{"material": "monolayer PtS₂ on RhTe₂", "family": "contacts to monolayer semiconductors", "design": {"channel": "PtS2", "contact": "RhTe2", "face": null}, "system": "monolayer PtS₂ on RhTe₂", "channel": "PtS₂", "contact": "RhTe₂", "contact_structure": "1T", "contact_face": "(0001)", "method": "One unstrained sheet on a slab of the contact, relaxed in r²SCAN+rVV10 by our DFT code, with 0.1 eV of Gaussian smearing, from a structure that the learned potential PET-MAD had chosen and relaxed. The free sheet's HSE06 band edges, with spin–orbit shifts from r²SCAN in VASP, are placed by the electrostatic potential at the sheet's innermost atoms. The values are the cells' weighted mean.", "check_against_measurements": {"summary": "Against published spectra of 18 monolayers on clean conductors (such as those of Bruix et al.), hole barriers were 0.20 eV off (root mean square, and 0.64 at worst), and the change from one channel to another 0.13 eV off, while three monolayer transistors' electron barriers (Xing et al. and Liu et al.) were 0.16 to 0.63 eV under the calculated ones. The change from one contact to another is much less sure: in those spectra it was 0.23 eV off, no better than predicting no change (0.20), and in devices, mostly of thicker flakes that were calculated as one sheet, it was 0.34 eV off against 0.42, a gain that rests on one laboratory's series, with only 5 of 14 large calculated changes measured at half their size or more. One more measured contact gave no result, as its relaxation didn't settle. A later comparison, with one spectrum each of MoSSe, WSSe, PtTe₂, phosphorene, arsenene and PbI₂ (such as that of Sakano et al.), was worse: their hole barriers were 0.38 eV off (0.73 for phosphorene), and a change of channel 0.41 eV, against 0.73 for predicting none. Beyond those, only the dichalcogenides of Mo and W, PtSe₂, InSe and GaSe were compared. The other properties, the metallic compounds and most of the other contacts weren't.", "properties": {"electron barrier": {"bar": "missed, with an error of 0.23 eV in a change of contact in spectra, against 0.20 for predicting no change, though it met the bar in devices and, over all the spectra, for a change of channel", "least_change_taken_as_resolved": "0.45 eV"}, "hole barrier": {"bar": "missed, with an error of 0.23 eV in a change of contact in spectra, against 0.20 for predicting no change, though it met the bar in devices and, over all the spectra, for a change of channel", "least_change_taken_as_resolved": "0.45 eV"}}, "failed": {"a barrier's change between two contacts, against spectra": "an error in a change of 0.23 eV, against a bar of 0.40 and 0.20 for predicting no change, though it beat that against devices"}}, "limits": "This is an ideal, clean and static contact to an undoped sheet, unlike a metal that is evaporated straight onto one. The free sheet's edges are moved rigidly, which leaves out the contact's screening of the gap and the mixing of their states. Barriers read from transistors can be far lower. Only pure Fe, Co and Ni have spin, and no charge density wave is looked for, though a contact's free top layer can relax into one. The sheet can shift one thin slab's work function by up to about 0.3 eV.", "definitions": "The electron barrier is the sheet's conduction edge less the Fermi level, and the hole barrier the Fermi level less its valence edge. The spacing is between the two facing planes of atoms. The work of separation parts the two without letting either relax.", "free_sheet": {"structure": "1T", "lattice_A": [3.523, 3.523], "ionisation_energy_eV": 6.964, "electron_affinity_eV": 4.313}, "values": {"electron_barrier_eV": 0.876, "hole_barrier_eV": 1.775, "work_function_of_slab_underside_eV": 5.208, "vacuum_level_change_on_adding_sheet_eV": -0.032, "rigid_work_of_separation_J_per_m2": 0.341, "spacing_between_outer_planes_A": 3.103}, "cells": [{"contact_thickness": "2 layers", "contact_strains": [-0.003, -0.003], "area_A2": 172.01, "weight": 1, "values": {"electron_barrier_eV": 0.876, "hole_barrier_eV": 1.775, "work_function_of_slab_underside_eV": 5.208, "vacuum_level_change_on_adding_sheet_eV": -0.032, "rigid_work_of_separation_J_per_m2": 0.341, "spacing_between_outer_planes_A": 3.103}, "largest_force_eV_per_A": 0.035, "structure_from_learned_potential": {"cell_A": [[14.093, 0.0, 0.0], [-7.047, 12.205, 0.0], [0.0, 0.0, 27.937]], "symbols": ["Pt", "S", "S", "Pt", "S", "S", "Pt", "S", "S", "Pt", "S", "S", "Pt", "S", "S", "Pt", "S", "S", "Pt", "S", "S", "Pt", "S", "S", "Pt", "S", "S", "Pt", "S", "S", "Pt", "S", "S", "Pt", "S", "S", "Pt", "S", "S", "Pt", "S", "S", "Pt", "S", "S", "Pt", "S", "S", "Te", "Te", "Te", "Te", "Te", "Te", "Te", "Te", "Te", "Te", "Te", "Te", "Te", "Rh", "Rh", "Rh", "Rh", "Rh", "Rh", "Rh", "Rh", "Rh", "Rh", "Rh", "Rh", "Rh", "Te", "Te", "Te", "Te", "Te", "Te", "Te", "Te", "Te", "Te", "Te", "Te", "Te", "Te", "Te", "Te", "Te", "Te", "Te", "Te", "Te", "Te", "Te", "Te", "Te", "Te", "Rh", "Rh", "Rh", "Rh", "Rh", "Rh", "Rh", "Rh", "Rh", "Rh", "Rh", "Rh", "Rh", "Te", "Te", "Te", "Te", "Te", "Te", "Te", "Te", "Te", "Te", "Te", "Te", "Te"], "positions_A": [[1.063, 11.413, 19.556], [1.054, 13.435, 20.838], [2.836, 12.47, 18.365], [-0.685, 14.462, 19.577], [-0.672, 16.49, 20.854], [1.086, 15.511, 18.359], [-2.444, 17.498, 19.609], [-2.461, 19.536, 20.858], [-0.692, 18.532, 18.344], [-4.22, 20.553, 19.591], [-4.258, 22.585, 20.843], [-2.466, 21.593, 18.354], [4.566, 11.412, 19.629], [4.553, 13.436, 20.919], [6.323, 12.451, 18.43], [2.826, 14.479, 19.634], [2.825, 16.528, 20.893], [4.613, 15.499, 18.448], [1.077, 17.53, 19.608], [1.067, 19.574, 20.856], [2.856, 18.536, 18.369], [-0.707, 20.565, 19.602], [-0.726, 22.586, 20.88], [1.04, 21.59, 18.352], [8.094, 11.407, 19.627], [8.127, 13.423, 20.917], [9.832, 12.419, 18.361], [6.345, 14.461, 19.698], [6.359, 16.518, 20.937], [8.098, 15.455, 18.448], [4.604, 17.534, 19.653], [4.596, 19.599, 20.858], [6.386, 18.501, 18.396], [2.828, 20.579, 19.587], [2.837, 22.608, 20.839], [4.592, 21.569, 18.314], [11.636, 11.408, 19.554], [11.668, 13.422, 20.836], [13.394, 12.44, 18.301], [9.882, 14.442, 19.632], [9.911, 16.474, 20.894], [11.622, 15.466, 18.357], [8.129, 17.5, 19.655], [8.115, 19.56, 20.86], [9.883, 18.496, 18.372], [6.361, 20.567, 19.574], [6.35, 22.608, 20.802], [8.132, 21.573, 18.317], [0.081, -0.006, 15.254], [3.869, 1.022, 15.327], [1.108, 3.852, 15.243], [-1.712, 6.625, 15.299], [-4.327, 9.424, 15.32], [7.606, 1.869, 15.333], [4.905, 4.779, 15.29], [2.16, 7.57, 15.306], [-0.548, 10.354, 15.382], [11.36, 2.791, 15.246], [8.617, 5.643, 15.282], [6.003, 8.453, 15.286], [3.289, 11.207, 15.315], [1.691, 1.623, 13.936], [5.474, 2.581, 13.918], [2.747, 5.414, 13.886], [-0.034, 8.175, 13.956], [-2.691, 11.001, 13.964], [9.178, 3.446, 13.904], [6.506, 6.297, 13.825], [3.834, 9.048, 13.882], [1.104, 11.871, 13.968], [-1.119, 4.424, 13.94], [-3.869, 7.231, 13.897], [7.629, 9.996, 13.871], [11.959, 0.579, 13.93], [-0.524, 2.218, 12.569], [3.3, 3.198, 12.526], [0.522, 5.991, 12.544], [-2.198, 8.81, 12.551], [-4.846, 11.632, 12.537], [7.071, 4.109, 12.457], [4.355, 6.912, 12.423], [1.628, 9.695, 12.544], [5.999, 0.354, 12.566], [10.813, 5.039, 12.527], [8.122, 7.854, 12.424], [5.446, 10.629, 12.493], [9.776, 1.237, 12.554], [0.0, 0.0, 9.795], [3.794, 0.939, 9.795], [1.084, 3.755, 9.795], [-1.626, 6.572, 9.795], [-4.336, 9.388, 9.795], [7.589, 1.878, 9.795], [4.878, 4.694, 9.795], [2.168, 7.511, 9.795], [-0.542, 10.327, 9.795], [11.383, 2.816, 9.795], [8.673, 5.633, 9.795], [5.962, 8.45, 9.795], [3.252, 11.266, 9.795], [1.626, 1.565, 8.42], [5.42, 2.504, 8.42], [2.71, 5.32, 8.42], [0.0, 8.137, 8.42], [-2.71, 10.953, 8.42], [9.215, 3.442, 8.42], [6.504, 6.259, 8.42], [3.794, 9.076, 8.42], [1.084, 11.892, 8.42], [-1.084, 4.381, 8.42], [-3.794, 7.198, 8.42], [7.589, 10.014, 8.42], [11.925, 0.626, 8.42], [-0.542, 2.191, 7.0], [3.252, 3.13, 7.0], [0.542, 5.946, 7.0], [-2.168, 8.763, 7.0], [-4.878, 11.579, 7.0], [7.047, 4.068, 7.0], [4.336, 6.885, 7.0], [1.626, 9.701, 7.0], [5.962, 0.313, 7.0], [10.841, 5.007, 7.0], [8.131, 7.824, 7.0], [5.42, 10.64, 7.0], [9.757, 1.252, 7.0]]}, "structure_after_dft": {"cell_A": [[14.093, 0.0, 0.0], [-7.047, 12.205, 0.0], [0.0, 0.0, 27.937]], "symbols": ["Pt", "S", "S", "Pt", "S", "S", "Pt", "S", "S", "Pt", "S", "S", "Pt", "S", "S", "Pt", "S", "S", "Pt", "S", "S", "Pt", "S", "S", "Pt", "S", "S", "Pt", "S", "S", "Pt", "S", "S", "Pt", "S", "S", "Pt", "S", "S", "Pt", "S", "S", "Pt", "S", "S", "Pt", "S", "S", "Te", "Te", "Te", "Te", "Te", "Te", "Te", "Te", "Te", "Te", "Te", "Te", "Te", "Rh", "Rh", "Rh", "Rh", "Rh", "Rh", "Rh", "Rh", "Rh", "Rh", "Rh", "Rh", "Rh", "Te", "Te", "Te", "Te", "Te", "Te", "Te", "Te", "Te", "Te", "Te", "Te", "Te", "Te", "Te", "Te", "Te", "Te", "Te", "Te", "Te", "Te", "Te", "Te", "Te", "Te", "Rh", "Rh", "Rh", "Rh", "Rh", "Rh", "Rh", "Rh", "Rh", "Rh", "Rh", "Rh", "Rh", "Te", "Te", "Te", "Te", "Te", "Te", "Te", "Te", "Te", "Te", "Te", "Te", "Te"], "positions_A": [[1.061, 11.414, 19.517], [1.048, 13.426, 20.807], [2.848, 12.472, 18.342], [-0.69, 14.459, 19.557], [-0.675, 16.476, 20.853], [1.087, 15.515, 18.353], [-2.446, 17.5, 19.62], [-2.468, 19.539, 20.864], [-0.691, 18.531, 18.364], [-4.221, 20.558, 19.582], [-4.268, 22.593, 20.817], [-2.456, 21.59, 18.357], [4.568, 11.412, 19.625], [4.55, 13.434, 20.91], [6.328, 12.453, 18.43], [2.825, 14.476, 19.629], [2.827, 16.523, 20.893], [4.616, 15.497, 18.446], [1.075, 17.526, 19.62], [1.073, 19.572, 20.864], [2.85, 18.528, 18.373], [-0.705, 20.565, 19.618], [-0.728, 22.588, 20.882], [1.036, 21.585, 18.359], [8.098, 11.406, 19.63], [8.13, 13.42, 20.912], [9.823, 12.423, 18.346], [6.347, 14.462, 19.707], [6.361, 16.52, 20.933], [8.097, 15.458, 18.447], [4.602, 17.532, 19.654], [4.606, 19.602, 20.839], [6.383, 18.492, 18.381], [2.83, 20.576, 19.58], [2.848, 22.606, 20.82], [4.584, 21.56, 18.284], [11.635, 11.406, 19.519], [11.669, 13.41, 20.807], [13.389, 12.445, 18.262], [9.881, 14.444, 19.628], [9.909, 16.47, 20.893], [11.616, 15.475, 18.353], [8.127, 17.506, 19.657], [8.111, 19.57, 20.841], [9.887, 18.494, 18.376], [6.361, 20.569, 19.544], [6.352, 22.609, 20.756], [8.138, 21.568, 18.283], [0.048, -0.012, 15.215], [3.847, 1.019, 15.282], [1.092, 3.818, 15.2], [-1.721, 6.595, 15.249], [-4.358, 9.423, 15.28], [7.618, 1.864, 15.288], [4.91, 4.765, 15.252], [2.145, 7.524, 15.265], [-0.559, 10.336, 15.328], [11.363, 2.787, 15.204], [8.615, 5.639, 15.246], [5.985, 8.428, 15.253], [3.288, 11.188, 15.27], [1.665, 1.599, 13.925], [5.475, 2.562, 13.919], [2.74, 5.368, 13.876], [-0.041, 8.15, 13.954], [-2.711, 10.996, 13.97], [9.189, 3.45, 13.892], [6.504, 6.285, 13.802], [3.813, 9.022, 13.878], [1.102, 11.862, 13.971], [-1.117, 4.406, 13.917], [-3.874, 7.232, 13.89], [7.591, 9.994, 13.864], [11.938, 0.58, 13.916], [-0.538, 2.195, 12.543], [3.296, 3.151, 12.517], [0.529, 5.967, 12.528], [-2.203, 8.805, 12.543], [-4.871, 11.605, 12.524], [7.071, 4.091, 12.451], [4.341, 6.877, 12.421], [1.614, 9.677, 12.536], [5.991, 0.332, 12.557], [10.816, 5.043, 12.511], [8.11, 7.852, 12.42], [5.407, 10.613, 12.486], [9.758, 1.234, 12.537], [0.0, 0.0, 9.811], [3.794, 0.939, 9.811], [1.084, 3.755, 9.811], [-1.626, 6.572, 9.811], [-4.336, 9.388, 9.811], [7.589, 1.878, 9.811], [4.878, 4.694, 9.811], [2.168, 7.511, 9.811], [-0.542, 10.327, 9.811], [11.383, 2.816, 9.811], [8.673, 5.633, 9.811], [5.962, 8.45, 9.811], [3.252, 11.266, 9.811], [1.626, 1.565, 8.456], [5.42, 2.504, 8.456], [2.71, 5.32, 8.456], [0.0, 8.137, 8.456], [-2.71, 10.953, 8.456], [9.215, 3.442, 8.456], [6.504, 6.259, 8.456], [3.794, 9.076, 8.456], [1.084, 11.892, 8.456], [-1.084, 4.381, 8.456], [-3.794, 7.198, 8.456], [7.589, 10.014, 8.456], [11.925, 0.626, 8.456], [-0.542, 2.191, 7.03], [3.252, 3.13, 7.03], [0.542, 5.946, 7.03], [-2.168, 8.763, 7.03], [-4.878, 11.579, 7.03], [7.047, 4.068, 7.03], [4.336, 6.885, 7.03], [1.626, 9.701, 7.03], [5.962, 0.313, 7.03], [10.841, 5.007, 7.03], [8.131, 7.824, 7.03], [5.42, 10.64, 7.03], [9.757, 1.252, 7.03]]}}], "notes_on_the_results": {"notes": ["the contact's top layer has distorted, by up to 0.10 Å, as in a charge density wave that fits this cell or by the sheet's pull, while the slab's bottom was held flat, so the barriers and the step in the vacuum level include any change that this makes in the contact"]}, "run_times": ["starting structure from the learned potential PET-MAD (126 atoms): 41 s on 16 vCPUs (AMD EPYC).", "r²SCAN+rVV10 relaxation in our DFT code (126 atoms): 413 s on 60 vCPUs (AMD EPYC).", "r²SCAN+rVV10 single point in our DFT code (126 atoms): 274 s on 60 vCPUs (AMD EPYC).", "r²SCAN+rVV10 single points on the whole and its two parts in our DFT code (126 atoms): 716 s on 60 vCPUs (AMD EPYC)."]}